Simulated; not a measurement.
{"formula": "ZrTi4N", "space_group": "C2/c", "property": "orbital make-up of the electronic states", "method": {"name": "r²SCAN, with Löwdin's projections of the states", "program": "our DFT code", "known_error": "In our tests on 61 crystals, our DFT code and VASP agreed within 0.05 eV on a centre and 1 point on a share nine times in ten, but another choice of orbitals often changes a share by 10 to 60% of itself, and typically moves a centre by 0.1 eV, or by 0.3 for an early metal's d and 0.7 for a metal's p."}, "notes": ["Our DFT code projects the states on free atoms' orbitals, made orthogonal by Löwdin's method, and our own script averages over energy, so counts and shares are approximate.", "A shell's centre is the mean energy of the middle 80% of its filled states, over all its element's atoms, and its marks are the means around their 10% and 90% points. Its count includes its share of the bonds, so a formally empty shell has one too.", "What a shell has below the lowest energy that is counted, as in the 2s bands of N, O and F, is left out, so its count can be short.", "Energies are from the Fermi level, and states are counted down to −12 eV. A shell may have gaps between its marks, so its centre is a mean and needn't be a level. Weight in a distant band can pull a mark far out, and the centre too.", "Densities of states are of both spins, and are converged to about 5%, except beside narrow peaks and in dips. Those at the Fermi level are averaged over about 0.1 eV, so beside a steep edge they take in its tail.", "The rest of the states lies in shells that aren't named, such as most elements' outer s, or in no orbital, as between the atoms. Most metals' empty p shells aren't projected on, so their neighbours' counts and shares take in part of that weight."], "structure": {"cell": {"a": 13.365, "b": 5.224, "c": 5.7, "beta": 105.36}, "sites": [["Zr", "4e", 0, 0.1026, 0.25], ["Ti", "8f", 0.1036, 0.4129, 0.9403], ["Ti", "8f", 0.2098, 0.0725, 0.6631], ["N", "4c", 0.25, 0.25, 0]], "relaxed_in": "r²SCAN", "starting_structure": "a calculated one from the Alexandria database"}, "values": {"filled_shells": {"Zr 4d": {"electrons_per_atom": 3.3, "centre_eV": -1.42, "lower_mark_eV": -2.4, "upper_mark_eV": -0.4}, "Ti 3d": {"electrons_per_atom": 2.8, "centre_eV": -1.44, "lower_mark_eV": -4.5, "upper_mark_eV": -0.3}, "N 2p": {"electrons_per_atom": 4.2, "centre_eV": -5.25, "lower_mark_eV": -6.0, "upper_mark_eV": -3.4}}, "states_at_the_fermi_level_per_eV_per_atom": 0.6, "mean_states_per_eV_per_atom_in_ranges_from_the_fermi_level": {"−1.5 to 0 eV": 1.04, "−0.3 to 0 eV": 0.68, "0 to 0.3 eV": 0.84, "0 to 1.5 eV": 1.11}, "shares_at_the_fermi_level_percent": {"Ti 3d": 77, "Zr 4d": 15, "N 2p": 1, "the rest": 7}, "states_at_the_fermi_level_per_eV_per_atom_of_its_element": {"Zr 4d": 0.54, "Ti 3d": 0.69, "N 2p": 0.051}}, "ground_state": {"method": "r²SCAN", "program": "our DFT code", "energy_above_hull_meV_per_atom": 54, "magnetic_order": "none"}, "notes_on_the_results": {"notes": ["Within 1.5 eV of the Fermi level the density of states, per eV and atom and averaged over about 0.1 eV, is highest (1.42) at +0.60 eV. Within 1.5 eV of the Fermi level it is lowest (0.55) at −0.05 eV."]}, "run_times": {"this_property": ["Our DFT code, r²SCAN single point with density of states (12 atoms, 448 k-points, 2,352-point k-mesh for the density of states): 45 s on 16 vCPUs (AMD EPYC)."]}}